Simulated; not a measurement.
{"formula": "BaSr2WN4", "space_group": "Pmn2_1", "property": "refractive index and optical absorption", "method": {"name": "r²SCAN by independent particles, moved to HSE06's gap, without excitons, local fields, phonons or spin–orbit coupling", "program": "dft", "known_error": "In our tests on 54 crystals with direct gaps over 1.2 eV, it missed the refractive index measured below the gap by 3% on average, while Abbe numbers were about a quarter too high, and absorption near the edge was often only half the measured."}, "notes": ["If p, d or f levels of W form a band edge, spin–orbit coupling mixes them, which can brighten a weak or forbidden transition, though not one that parity forbids, and can shrink the spread between polarisations.", "The onsets share the error of HSE06's gap. In our tests on 150 semiconductors to which it gave 1 to 4 eV, HSE06 missed the measured gap by 0.3 eV on average, and was up to about 1 eV too narrow in ionic ones.", "The remaining notes are on the crystal's structure and ground state.", "The gap in r²SCAN is typically 20 to 30% too narrow, by our tests."], "values": {"refractive_index_at_long_wavelengths": 2.23, "electronic_permittivity": 4.98, "refractive_index_at_589_nm": 2.34, "refractive_index_at_589_nm_by_polarisation": {"along a": 2.35, "along b": 2.35, "along c": 2.31}, "birefringence_at_long_wavelengths": 0.029, "birefringence_at_589_nm": 0.037, "abbe_number": 15, "onset_of_direct_absorption_at_1_per_μm_eV": 3.52, "onset_above_band_gap_eV": 0.42, "onset_of_direct_absorption_at_10_per_μm_eV": 3.76, "direct_absorption_at_589_nm_per_μm": 0, "efficiency_of_an_ideal_solar_cell_0.5_μm_thick_by_direct_absorption_percent": 1.5}, "structure": {"cell": {"a": 8.154, "b": 6.756, "c": 5.914}, "sites": [["Ba", "2a", 0, 0.1471, 0], ["Sr", "4b", 0.244, 0.3247, 0.493], ["W", "2a", 0, 0.8125, 0.469], ["N", "2a", 0, 0.0871, 0.5277], ["N", "2a", 0, 0.794, 0.155], ["N", "4b", 0.1941, 0.6885, 0.5704]], "relaxed_in": "r²SCAN", "starting_structure": "a calculated one from the Alexandria database"}, "ground_state": {"method": "r²SCAN", "program": "dft", "energy_above_hull_meV_per_atom": 82, "magnetic_order": "none"}, "notes_on_the_results": {"notes": ["Every transition is moved up by 0.61 eV, which makes the least direct gap 3.15 eV, as in HSE06. The band gap in HSE06 is 3.10 eV, and without phonons nothing is absorbed between the two.", "The transition across r²SCAN's least direct gap, at Γ, is weak: its Kane energy 2|p|²/m is 0.02 eV, as a mean over polarisations (0.01 along a, 0.04 along b and 0.00 along c). That is summed over the 2 transitions within about 0.03 eV of the lowest. The first transition at that point whose mean Kane energy is 1 eV or more lies 1.77 eV higher.", "Direct absorption that is under 1 per μm, but can still matter in a thick piece, begins at the least direct gap of 3.15 eV.", "Some polarisation reaches 1 per μm at 3.45 eV, and at 3.55 eV all of them do, a spread of 0.10 eV. By axis, it is first reached at 3.45 eV along a, 3.55 eV along b and 3.54 eV along c.", "Up to 10 eV, the mean ε₂, smoothed by 0.1 eV, has peaks of 7.1 at 5.1 eV and 6.7 at 6.6 eV.", "Sunlight (AM1.5G) offers 1.3 mA/cm² above the band gap of 3.10 eV, of which a film 500 nm thick on a mirror, with no reflection at its front, absorbs 0.6. With only the radiative loss of a perfect absorber with that gap, a film's efficiency would be 1.5%.", "The remaining notes are on the crystal's structure and ground state.", "The crystal lies 82 meV per atom above another structure of this formula, one built by analogy with a form of BaCa₂WN₄, in space group Pbca."]}, "run_times": {"this_property": ["HSE06 single point with band energies (16 atoms, 36 k-points, bands at 6 k-points): 31 s on 16 vCPUs (AMD EPYC).", "r²SCAN single point with independent-particle optics (16 atoms, 48 k-points, 24-point k-mesh for the optics, 167 bands, k·p interpolation between the k-points): 87 s on 4 vCPUs (AMD EPYC).", "r²SCAN single point with independent-particle optics (16 atoms, 48 k-points, 1 k-point for the optics, 70 empty bands): 38 s on 4 vCPUs (AMD EPYC).", "Together these used 17 vCPU-minutes."]}}